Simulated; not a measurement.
{"material": "amorphous Be₀.₇Y₀.₃O₁.₁₅ on GaN", "family": "amorphous insulators on GaN and silicon carbide", "design": {"channel": "GaN", "host": "Be", "guest": "Y", "share": 0.3, "nitrogen": 0}, "what": "one cell of amorphous Be₀.₇Y₀.₃O₁.₁₅", "formula": "Be42Y18O69", "method": "Quenched from the melt with the learned potential PET-MAD, which also gave the vibrations, and relaxed with its cell in r²SCAN (our DFT code). The gap with vibrations is from one snapshot, so its difference from the gap at rest is noisy. A gap is at Γ. It passes over one filled level for every 20 anions, and up to as many empty ones that are spread over fewer than ten atoms. The optical permittivity is from r²SCAN in VASP.", "check_against_measurements": {"summary": "Barriers for holes were compared with 18 photoemission values from three groups, mostly of simple oxides on GaN. A change of insulator within one group's values was 0.63 eV off, against 1.03 eV for predicting no change, but among the metal oxides alone it was hardly better than predicting no change. Barriers for electrons failed the same check (1.6 eV off, no better than no change), and oxynitrides, the interface's own dipole and the other properties are unchecked.", "properties": {"barrier for holes": {"bar": "missed, with an error in a change of 0.63 eV, where 0.5 was allowed and predicting no change gives 1.03", "least_change_taken_as_resolved": "0.65 eV"}}, "failed": {"barrier for electrons": "an error in a change of 1.63 eV, against a bar of 0.50 and 1.60 for predicting no change"}}, "known_limit": "Against 12 measured cases on GaN and SiC, ten of this method's conduction edges were within about 0.8 eV, as often high as low. MgO's was about 3 eV too low, and that of an oxide of Al and Ti 1.5 eV too high. So a change in the barrier for electrons between insulators was no better than predicting none.", "caveats": ["By our own rule, a cell is partly crystallised if its cations' strongest Bragg peak is over half a perfect crystal's. Glassy ones have 0.15 to 0.4 of it, and some lie between.", "The hybrid's gaps of these glasses can miss those of real films by about 2 eV either way. Silica's is 9.9 eV against a measured 8.9 (Afanas'ev and Stesmans, 2000), and MgO's barriers on GaN are 2.3 eV for holes and 0.1 for electrons, against a measured 1.2 and 2.8 (Supardan and colleagues, 2019)."], "quench_ps": 14.7, "partly_crystallised": false, "density_g_cm3": 3.742, "optical_permittivity_zz": 3.181, "gap_ev": {"r2scan": 4.748, "hse06": 5.837, "dielectric_dependent_pbe0": 7.19, "dielectric_dependent_pbe0_with_vibrations": 7.017}, "cations": {"Be": {"anions_around": 3.595, "median_bond_angstrom": 1.619}, "Y": {"anions_around": 7.278, "median_bond_angstrom": 2.332}}, "largest_force_left_ev_angstrom": 0.038, "structure_from_learned_potential": {"lattice_angstrom": [[11.129, 0.0, 0.0], [0.0, 11.129, 0.0], [0.0, 0.0, 11.129]], "sites_fractional": [["O", 0.552, 0.2124, 0.37], ["Be", 0.1507, 0.4095, 0.8289], ["Be", 0.5685, 0.7661, 0.5566], ["O", 0.9194, 0.4848, 0.2738], ["O", 0.7612, 0.4201, 0.6815], ["Be", 0.6549, 0.1045, 0.3888], ["Be", 0.6547, 0.4109, 0.7722], ["Be", 0.72, 0.7318, 0.7424], ["O", 0.4248, 0.3455, 0.2151], ["O", 0.5842, 0.0583, 0.7405], ["Y", 0.2957, 0.8183, 0.408], ["Be", 0.9274, 0.093, 0.0605], ["Y", 0.4172, 0.3146, 0.7817], ["O", 0.6067, 0.7863, 0.6919], ["O", 0.7875, 0.1419, 0.3428], ["O", 0.6957, 0.8054, 0.4728], ["O", 0.1089, 0.8104, 0.2874], ["Be", 0.6729, 0.0165, 0.0532], ["Be", 0.094, 0.2489, 0.1979], ["O", 0.5152, 0.6087, 0.1537], ["Be", 0.1714, 0.6615, 0.6681], ["O", 0.2435, 0.0137, 0.3683], ["O", 0.1606, 0.5158, 0.9178], ["O", 0.2277, 0.3691, 0.7215], ["O", 0.2809, 0.6005, 0.1424], ["Be", 0.5475, 0.3245, 0.2826], ["Y", 0.3041, 0.6559, 0.9358], ["O", 0.5218, 0.633, 0.5352], ["Y", 0.2728, 0.371, 0.049], ["Y", 0.9209, 0.1462, 0.4916], ["O", 0.1828, 0.7811, 0.0397], ["O", 0.2519, 0.0212, 0.9748], ["O", 0.3873, 0.6428, 0.3547], ["Be", 0.282, 0.8197, 0.674], ["Y", 0.6025, 0.5872, 0.3487], ["O", 0.1229, 0.1488, 0.5314], ["Be", 0.9889, 0.8493, 0.3705], ["O", 0.3953, 0.8663, 0.7417], ["O", 0.7418, 0.7197, 0.8785], ["Be", 0.0555, 0.4971, 0.2299], ["Be", 0.1536, 0.0082, 0.4898], ["O", 0.8216, 0.0255, 0.6698], ["Y", 0.9462, 0.8701, 0.6367], ["Be", 0.5153, 0.4961, 0.5824], ["O", 0.8674, 0.3518, 0.5041], ["O", 0.9619, 0.7883, 0.8244], ["O", 0.2317, 0.9234, 0.5814], ["Be", 0.7305, 0.84, 0.3299], ["Be", 0.685, 0.0388, 0.6501], ["Be", 0.7811, 0.5734, 0.927], ["O", 0.6631, 0.1091, 0.9574], ["Be", 0.7625, 0.2031, 0.9741], ["Y", 0.9704, 0.5402, 0.4756], ["Be", 0.5392, 0.2829, 0.4974], ["O", 0.3729, 0.4707, 0.5152], ["Be", 0.6141, 0.1468, 0.8382], ["O", 0.8283, 0.7063, 0.6599], ["O", 0.2016, 0.7495, 0.776], ["Be", 0.3189, 0.1033, 0.8894], ["O", 0.751, 0.305, 0.0622], ["O", 0.5808, 0.9179, 0.079], ["O", 0.2537, 0.3005, 0.419], ["O", 0.6978, 0.7296, 0.2526], ["Y", 0.1331, 0.1903, 0.721], ["O", 0.0455, 0.6092, 0.6586], ["Be", 0.9057, 0.1043, 0.7696], ["O", 0.7667, 0.5692, 0.4721], ["Be", 0.8632, 0.7708, 0.9207], ["Be", 0.9459, 0.6479, 0.759], ["O", 0.6517, 0.4074, 0.2602], ["Be", 0.3815, 0.6133, 0.5092], ["Be", 0.7958, 0.7043, 0.5135], ["O", 0.891, 0.1565, 0.9184], ["O", 0.3973, 0.0473, 0.1577], ["Y", 0.603, 0.4358, 0.0625], ["O", 0.8548, 0.8037, 0.0541], ["O", 0.9829, 0.2215, 0.1057], ["O", 0.0446, 0.5975, 0.1089], ["O", 0.9228, 0.569, 0.8845], ["O", 0.2781, 0.6916, 0.5745], ["O", 0.6011, 0.4051, 0.5061], ["O", 0.8009, 0.0355, 0.1216], ["O", 0.5181, 0.4775, 0.7202], ["O", 0.9314, 0.226, 0.6891], ["O", 0.3656, 0.213, 0.9646], ["Y", 0.1104, 0.8982, 0.8967], ["Be", 0.3954, 0.675, 0.2035], ["O", 0.0995, 0.2975, 0.9001], ["Y", 0.3601, 0.1619, 0.3077], ["Be", 0.8576, 0.3333, 0.6455], ["Be", 0.9926, 0.2462, 0.9677], ["O", 0.1382, 0.3892, 0.1888], ["O", 0.0129, 0.979, 0.0723], ["O", 0.6319, 0.0515, 0.5212], ["Y", 0.4302, 0.0213, 0.6272], ["Be", 0.6079, 0.925, 0.4508], ["O", 0.7595, 0.5741, 0.0711], ["O", 0.0146, 0.9584, 0.4681], ["O", 0.9266, 0.7369, 0.4466], ["O", 0.3811, 0.8224, 0.2024], ["O", 0.03, 0.024, 0.7647], ["Y", 0.2833, 0.4764, 0.3201], ["O", 0.3165, 0.1248, 0.7572], ["Y", 0.8796, 0.6683, 0.2028], ["Y", 0.1918, 0.9462, 0.1709], ["Be", 0.1362, 0.2309, 0.4213], ["Be", 0.7384, 0.4421, 0.539], ["O", 0.0333, 0.2279, 0.3324], ["O", 0.4803, 0.8722, 0.4893], ["Be", 0.0335, 0.5596, 0.9703], ["O", 0.2192, 0.1804, 0.1588], ["Be", 0.3156, 0.1205, 0.0676], ["O", 0.4192, 0.4673, 0.9357], ["Be", 0.1594, 0.6792, 0.1347], ["Be", 0.8936, 0.9154, 0.1279], ["Be", 0.7837, 0.0184, 0.265], ["Be", 0.5238, 0.5475, 0.8458], ["O", 0.6601, 0.5046, 0.8835], ["O", 0.1167, 0.5554, 0.3515], ["O", 0.8706, 0.8925, 0.2786], ["O", 0.4282, 0.2466, 0.5743], ["O", 0.6536, 0.9689, 0.3184], ["Be", 0.4986, 0.7849, 0.7759], ["O", 0.4908, 0.6879, 0.8784], ["Y", 0.633, 0.7339, 0.0522], ["O", 0.6084, 0.2822, 0.818], ["Be", 0.4625, 0.9258, 0.1511], ["Be", 0.3306, 0.3411, 0.5317], ["Y", 0.8391, 0.3131, 0.2368]]}, "structure_after_r2scan": {"lattice_angstrom": [[11.15, 0.096, 0.128], [0.096, 11.182, -0.123], [0.128, -0.123, 10.977]], "sites_fractional": [["O", 0.549, 0.2096, 0.3666], ["Be", 0.1562, 0.4075, 0.818], ["Be", 0.5699, 0.7656, 0.5589], ["O", 0.9198, 0.4832, 0.2712], ["O", 0.7556, 0.4153, 0.6806], ["Be", 0.6511, 0.1033, 0.389], ["Be", 0.652, 0.4164, 0.7759], ["Be", 0.7186, 0.7331, 0.7439], ["O", 0.4198, 0.3428, 0.2183], ["O", 0.5736, 0.09, 0.7415], ["Y", 0.3037, 0.8189, 0.4061], ["Be", 0.9349, 0.0933, 0.0625], ["Y", 0.4245, 0.305, 0.7803], ["O", 0.6057, 0.7905, 0.6961], ["O", 0.7855, 0.1377, 0.346], ["O", 0.6977, 0.8073, 0.4754], ["O", 0.1118, 0.7974, 0.2737], ["Be", 0.681, 0.0126, 0.0519], ["Be", 0.0964, 0.2505, 0.1979], ["O", 0.5152, 0.5992, 0.1505], ["Be", 0.1729, 0.6659, 0.6665], ["O", 0.2448, 0.0079, 0.3656], ["O", 0.1624, 0.514, 0.9093], ["O", 0.2316, 0.364, 0.7009], ["O", 0.2783, 0.6056, 0.1482], ["Be", 0.5446, 0.3202, 0.2783], ["Y", 0.2982, 0.6539, 0.9432], ["O", 0.5222, 0.6333, 0.5391], ["Y", 0.2795, 0.3719, 0.051], ["Y", 0.9208, 0.1408, 0.4886], ["O", 0.1809, 0.7851, 0.0405], ["O", 0.2539, 0.0207, 0.9762], ["O", 0.3914, 0.6407, 0.3554], ["Be", 0.2825, 0.8226, 0.6743], ["Y", 0.6006, 0.5811, 0.3457], ["O", 0.1195, 0.1446, 0.5262], ["Be", 0.9904, 0.8415, 0.3655], ["O", 0.3936, 0.8708, 0.743], ["O", 0.7428, 0.7244, 0.8807], ["Be", 0.0567, 0.4988, 0.2268], ["Be", 0.1539, 0.0049, 0.4879], ["O", 0.8142, 0.0293, 0.6711], ["Y", 0.939, 0.8698, 0.6344], ["Be", 0.5113, 0.4949, 0.5828], ["O", 0.8643, 0.3481, 0.4986], ["O", 0.9618, 0.7907, 0.8202], ["O", 0.2348, 0.9274, 0.582], ["Be", 0.7304, 0.8382, 0.3294], ["Be", 0.6783, 0.0521, 0.6533], ["Be", 0.7827, 0.5785, 0.924], ["O", 0.6743, 0.1051, 0.9561], ["Be", 0.7732, 0.1971, 0.9764], ["Y", 0.9672, 0.5375, 0.4757], ["Be", 0.5314, 0.2847, 0.4944], ["O", 0.3708, 0.4754, 0.5208], ["Be", 0.6148, 0.1594, 0.8512], ["O", 0.8274, 0.7047, 0.6577], ["O", 0.2024, 0.7517, 0.777], ["Be", 0.318, 0.1019, 0.8895], ["O", 0.7618, 0.3013, 0.0632], ["O", 0.5882, 0.9174, 0.0765], ["O", 0.2423, 0.3099, 0.4309], ["O", 0.6941, 0.7276, 0.2537], ["Y", 0.1306, 0.1831, 0.7181], ["O", 0.0493, 0.6118, 0.6548], ["Be", 0.9046, 0.1037, 0.7667], ["O", 0.7629, 0.5667, 0.4716], ["Be", 0.8651, 0.7709, 0.9206], ["Be", 0.9501, 0.6505, 0.7573], ["O", 0.6488, 0.4016, 0.2561], ["Be", 0.3832, 0.6157, 0.5108], ["Be", 0.7939, 0.7025, 0.5108], ["O", 0.9001, 0.1536, 0.9171], ["O", 0.4014, 0.0477, 0.1612], ["Y", 0.6112, 0.4275, 0.0525], ["O", 0.864, 0.8018, 0.0551], ["O", 0.9893, 0.2216, 0.1043], ["O", 0.0476, 0.5986, 0.1085], ["O", 0.9255, 0.5738, 0.8819], ["O", 0.2791, 0.6977, 0.5726], ["O", 0.5982, 0.4033, 0.5029], ["O", 0.8058, 0.0348, 0.1221], ["O", 0.517, 0.4715, 0.7214], ["O", 0.929, 0.2248, 0.6859], ["O", 0.3695, 0.2093, 0.9652], ["Y", 0.1097, 0.8982, 0.895], ["Be", 0.397, 0.6699, 0.2025], ["O", 0.1024, 0.2983, 0.8913], ["Y", 0.3543, 0.1656, 0.3155], ["Be", 0.855, 0.3308, 0.6416], ["Be", 0.9978, 0.2468, 0.9654], ["O", 0.1402, 0.3889, 0.1882], ["O", 0.0174, 0.9795, 0.0758], ["O", 0.6256, 0.0516, 0.5235], ["Y", 0.428, 0.0215, 0.6268], ["Be", 0.609, 0.9243, 0.4531], ["O", 0.7609, 0.5725, 0.0686], ["O", 0.0182, 0.9502, 0.465], ["O", 0.9242, 0.7323, 0.4397], ["O", 0.391, 0.8195, 0.1987], ["O", 0.0274, 0.02, 0.7567], ["Y", 0.2816, 0.4779, 0.3266], ["O", 0.3116, 0.1254, 0.757], ["Y", 0.8772, 0.6644, 0.2], ["Y", 0.1967, 0.948, 0.1682], ["Be", 0.1298, 0.2371, 0.4252], ["Be", 0.7343, 0.4396, 0.5367], ["O", 0.0315, 0.2289, 0.3325], ["O", 0.4819, 0.8706, 0.489], ["Be", 0.0364, 0.5601, 0.9679], ["O", 0.2216, 0.1789, 0.1634], ["Be", 0.3205, 0.1195, 0.0706], ["O", 0.4172, 0.4656, 0.9348], ["Be", 0.1516, 0.6947, 0.153], ["Be", 0.8989, 0.9139, 0.1285], ["Be", 0.7838, 0.0155, 0.2656], ["Be", 0.517, 0.5483, 0.8475], ["O", 0.6577, 0.5178, 0.8808], ["O", 0.1132, 0.5563, 0.3524], ["O", 0.8708, 0.8902, 0.2792], ["O", 0.4215, 0.2495, 0.5731], ["O", 0.6538, 0.9665, 0.3184], ["Be", 0.4939, 0.7866, 0.7792], ["O", 0.4822, 0.6883, 0.8777], ["Y", 0.627, 0.7285, 0.0547], ["O", 0.61, 0.2967, 0.8488], ["Be", 0.4693, 0.9269, 0.151], ["Be", 0.3101, 0.3531, 0.5574], ["Y", 0.84, 0.3118, 0.2436]]}, "run_times": ["r²SCAN and HSE06 on the channel's crystal in our DFT code (4 atoms): 11 s on 16 vCPUs (Intel Xeon).", "melt, quench and vibrations of the glass with PET-MAD, 6 runs (129 atoms): 2,192 to 3,341 s each on 4 vCPUs (AMD EPYC).", "r²SCAN relaxation of the glass in our DFT code, 6 runs (129 atoms): 73 to 225 s each on 16 vCPUs (AMD EPYC, Intel Xeon).", "levels of the glass in our DFT code, once with HSE06 and twice with dielectric-dependent PBE0, 6 runs (129 atoms): 179 to 435 s each on 16 vCPUs (AMD EPYC, Intel Xeon).", "melt and quench of the insulator on the channel with PET-MAD, 10 runs (306 atoms): 1,515 to 4,765 s each on 16 vCPUs (AMD EPYC).", "r²SCAN relaxation of the stack in our DFT code, 10 runs (396 atoms): 305 to 445 s each on 16 vCPUs (AMD EPYC)."]}